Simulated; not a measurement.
{"formula": "Mn2CoPt9", "space_group": "P4/mmm", "property": "magnetocrystalline anisotropy and orbital moments", "method": {"name": "r²SCAN with spin–orbit coupling, in the projected form, by second variation, summed by tetrahedra", "program": "dft", "known_error": "On 20 ferromagnetic metals in our tests, given their measured structures and orders, it had the measured easy direction for 16 and the anisotropy constant within a factor of two for 10, but another order can reverse its sign. r²SCAN has no unique form for spins that can tilt. On 60 random magnets with small cells, in the DFT code but with smearing, older PAW data and coarser k-meshes, the spin–orbit part in its multicollinear form, which we trust less, differed from the projected form's by a median of 21%, and had the other sign for 6. In the projected form, second variation came within 10% of self-consistent runs for 56 of the 58 of those that had both."}, "notes": ["The anisotropy field is 2K/M, the magnetic hardness is √(K/μ₀M²), and the bound on the energy product is for a coercivity as large as that field.", "With so heavy an element, second variation can be a third off a self-consistent result.", "The anisotropy is for 0 K, and includes the dipolar energy. We haven't tested the orbital moments against measurements.", "An element's sites are numbered as they come in the structure.", "The remaining notes are on the crystal's structure and ground state.", "r²SCAN puts the magnetic metals Cr, Fe and Co too low in energy beside many of their compounds, so one that has been made can seem unstable, most of all where that element is among its competing phases.", "r²SCAN can give a metal moments that are too large, or that the real one lacks, and can choose the wrong order."], "caution": "The crystal's structure or ground state is in some doubt; see the notes after the results.", "structure": {"cell": {"a": 3.891, "c": 11.734}, "sites": [["Mn", "2g", 0, 0, 0.3334], ["Co", "1a", 0, 0, 0], ["Pt", "1c", 0.5, 0.5, 0], ["Pt", "2e", 0, 0.5, 0.5], ["Pt", "2h", 0.5, 0.5, 0.332], ["Pt", "4i", 0, 0.5, 0.1638]], "relaxed_in": "r²SCAN", "starting_structure": "a calculated one from the Alexandria database"}, "values": {"anisotropy_constant_MJ_per_m3": 0.64, "anisotropy_energy_meV_per_magnetic_atom": 0.23, "easy_axis": "c", "direction_is_clear_of_the_k_point_error": true, "anisotropy_field_T": 1.9, "magnetic_hardness_parameter": 1.07, "bound_on_the_energy_product_kJ_per_m3": 138, "spin_magnetisation_T": 0.83, "orbital_moments_μB": {"spins along c": {"Mn": 0.022, "Co": 0.064, "Pt1": 0.094, "Pt2": 0.023, "Pt3": 0.038, "Pt4": 0.041}, "spins along a": {"Mn": 0.025, "Co": 0.072, "Pt1": 0.062, "Pt2": 0.031, "Pt3": 0.034, "Pt4": 0.042}}}, "ground_state": {"method": "r²SCAN", "program": "dft", "energy_above_hull_meV_per_atom": 4, "magnetic_order": "ferromagnetic", "kind_of_order_is_decided_in_this_method": false}, "notes_on_the_results": {"notes": ["Spin–orbit coupling is added to the collinear state by second variation. In r²SCAN the spin moments within atomic spheres are Mn 4.08, Co 2.37, Pt1 0.28, Pt2 0.25, Pt3 0.27, Pt4 0.27 μB. The magnetic atoms are taken to be those of Mn and Co.", "The easy axis is c. Spins at right angles to it, along a, cost 0.235 meV per magnetic atom more, so K = 0.64 MJ/m³, to within about 0.20 from the k-points and how they are summed.", "In meV per magnetic atom, the energy along a less that along c is made of +0.320 from spin–orbit coupling in second variation with smearing, −0.080 from removing the smearing and −0.005 from the dipolar fields between the atoms (without a sample's shape). Half the change in each element's spin–orbit energy is Mn +0.010, Co −0.079, Pt +0.383. That splits what two elements cause together equally between them, and would add up to the first part if second order were exact.", "Orbital moments are means over a site's atoms, projected on orthogonalised (Löwdin) atomic orbitals, in second variation, and positive where parallel to the atom's spin.", "The dipolar part is summed over the spin density of the run without spin–orbit coupling. It leaves out each atom's field on itself, taking an atom to be all the points that lie nearest to it.", "In its projected form, r²SCAN sees the spin density only along the direction that is being tested, so a tilt of the spins away from that direction has no exchange field.", "The finest k-mesh has 5,400 points. The directions' energies are summed on it by tetrahedra, which have no smearing but converge more slowly with the k-mesh. The density, the spin and orbital moments and the elements' shares have a Gaussian smearing of 0.1 eV. The PAW data and the cutoff, of 627 eV, are the defaults of the DFT code.", "The remaining notes are on the crystal's structure and ground state.", "The magnetic order is undecided, since the lowest states are too close to rank with confidence."]}, "run_times": {"this_property": ["r²SCAN single point (12 atoms, 200 k-points, spin-polarised): 76 s on 4 vCPUs (Intel Xeon).", "NumPy and SciPy, dipolar sum over the spin density: 12 s on 4 vCPUs (Intel Xeon).", "r²SCAN single point with force-theorem magnetic anisotropy, continued from the converged state, 2 runs (12 atoms, 200 k-points, spin-polarised): 8.2 min (1,600-point k-mesh for the non-self-consistent bands) and 17 min (5,400-point k-mesh for the non-self-consistent bands) on 4 vCPUs (Intel Xeon).", "Together these used 1.8 vCPU-hours."]}}